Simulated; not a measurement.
{"formula": "LuWO4", "space_group": "I4_1/a", "property": "electric field gradients and quadrupole couplings", "method": {"name": "r²SCAN+U (U = 3 eV on W)", "program": "dft", "known_error": "In our tests on 74 crystals, none a known magnet or with a U, 83 quadrupole couplings lay typically 10% from the measured ones, but small ones can be far off, and in four salts with nearly degenerate d orbitals Fe's Mössbauer splittings were mostly 1.6 to 3 times too large."}, "notes": ["The gradients are for atoms at rest. Vzz is the tensor's principal value of largest size. A coupling is the size of eQVzz/h, for the isotope's tabulated quadrupole moment Q (Stone, IAEA, INDC(NDS)-0833, 2021).", "Spin–orbit coupling is left out, which can move the gradients at and beside Lu and W. In our tests it moved some heavy elements' by next to nothing, and Bi's in Bi₂Se₃ by over half.", "We haven't compared a gradient at W with measurement, so the known error doesn't cover it.", "The gradients are those of the magnetic state, whose order, uneven filling of the orbitals or slight distortion can give a site a gradient or an asymmetry that the structure's symmetry forbids. Where it makes a site's atoms differ, the largest is given. An NQR line leaves out the hyperfine field of that order, which would split it.", "The remaining notes are on the crystal's structure and ground state.", "The gap in r²SCAN+U may be too narrow, but a U on Mo or W can also open a gap in a crystal that is really a metal.", "The magnetic orders were compared without spin–orbit coupling, which is strong on W, and can change which is lowest.", "r²SCAN+U can choose the wrong magnetic order, or give one to a crystal that really has none.", "A U can give moments to a compound with one d electron that really has none, as it does the metal SrVO₃, and VO₂, whose ions really pair."], "caution": "Some of these results are doubtful; see the notes after them.", "structure": {"origin_choice": 2, "cell": {"a": 5.154, "c": 10.831}, "sites": [["Lu", "4a", 0, 0.25, 0.125], ["W", "4b", 0, 0.25, 0.625], ["O", "16f", 0.1808, 0.0095, 0.2913]], "relaxed_in": "r²SCAN+U (U = 3 eV on W)", "starting_structure": "a calculated one from the Alexandria database"}, "values": {"sites": {"Lu": {"Vzz_1e21_V_per_m2": 4.39, "asymmetry": 0.02, "isotope": "175Lu", "quadrupole_coupling_size_MHz": 370, "highest_NQR_line_MHz": 79.3}, "W": {"Vzz_1e21_V_per_m2": 1.52, "asymmetry": 0.27}, "O": {"Vzz_1e21_V_per_m2": -3.88, "asymmetry": 0.99, "isotope": "17O", "quadrupole_coupling_size_MHz": 2.4, "highest_NQR_line_MHz": 0.637}}}, "ground_state": {"method": "r²SCAN+U", "program": "dft", "energy_above_hull_meV_per_atom": 38, "magnetic_order": "antiferromagnetic"}, "notes_on_the_results": {"notes": ["By Löwdin's projections, O's p orbital along the axis of Vzz holds 1.73 electrons, and the two across it 1.62 each on average. These counts move charge from anions to cations, so they compare only between sites with like neighbours, and to about 0.03 electron. In our tests an imbalance of under 0.2 electron followed the gradient poorly.", "Where the asymmetry is near 1, Vzz's sign and axis say little.", "The remaining notes are on the crystal's structure and ground state.", "Another structure of this formula, one from the Materials Project in space group P2/c, lies 29 meV per atom below the crystal.", "The electrons with a U may settle in several states, and this is the lowest that a search found in this cell."]}, "run_times": {"this_property": ["r²SCAN+U single point with electric field gradients (24 atoms, 128 k-points, spin-polarised): 35 s on 16 vCPUs (AMD EPYC).", "r²SCAN+U single point (24 atoms, 128 k-points, spin-polarised): 31 s on 16 vCPUs (AMD EPYC).", "Together these used 18 vCPU-minutes."]}}